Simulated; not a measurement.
{"formula": "Ni3Zn2B", "space_group": "C2/m", "property": "Bader charges", "method": {"name": "r²SCAN, with Bader's analysis of the density", "program": "our DFT code", "known_error": "In our tests on over 100 crystals, our DFT code's and VASP's mean charges of an element differed by 0.01 e in the median, and by about 0.3 e at most, in perchlorates, where our DFT code's match a calculation with all the electrons."}, "notes": ["Sites are numbered by element in the order of the structure's list, and are given only where an element's atoms differ by 0.05 e or more.", "A Bader charge is not an oxidation state: in a salt it's usually smaller, and in an alloy it also counts how the atoms share the space.", "Our own script averages the atoms' charges, and gives any maximum of the density on a bond between two like atoms of a non-metal or metalloid to those atoms.", "Electrons between the atoms, as in an electride, count as an atom's unless the density has a maximum there."], "values": {"mean_charges_e": {"Ni": -0.11, "Zn": 0.25, "B": -0.18}, "charges_of_unlike_sites_e": {"Ni1": -0.16, "Ni2": -0.12, "Ni3": -0.03}, "mean_basin_volumes_Å3": {"Ni": 10.8, "Zn": 11.4, "B": 7.0}}, "structure": {"cell": {"a": 16.756, "b": 2.606, "c": 6.128, "beta": 111.31}, "sites": [["Ni", "4i", 0.0793, 0, 0.1092], ["Ni", "4i", 0.1164, 0, 0.5608], ["Ni", "4i", 0.2402, 0, 0.32], ["Zn", "4i", 0.3247, 0, 0.0576], ["Zn", "4i", 0.4877, 0, 0.2797], ["B", "4i", 0.3468, 0, 0.6413]], "relaxed_in": "r²SCAN", "starting_structure": "a calculated one from the Open Quantum Materials Database"}, "ground_state": {"method": "r²SCAN", "program": "our DFT code", "energy_above_hull_meV_per_atom": 0, "magnetic_order": "none"}, "run_times": {"this_property": ["Our DFT code, r²SCAN single point with Bader charges (12 atoms, 784 k-points): 30 s on 16 vCPUs (AMD EPYC)."]}}